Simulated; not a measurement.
{"formula": "Na2PbNpF8", "space_group": "Pmmm", "property": "effective masses", "method": {"name": "r²SCAN without spin–orbit coupling or phonons, as the bare bands' conductivity masses, averaged over each edge's carriers at 300 K", "program": "The DFT code and BoltzTraP2 26.3.1"}, "notes": ["A carrier's mass is the harmonic mean over directions.", "The distance to the next band is the least at one k-point, among the states within 0.1 eV of the edge.", "A density-of-states mass is that of one band with both spins which would hold as many carriers.", "The moments are held in their order, which a real crystal may have lost at 300 K. Another order, even of nearly the same energy, can halve or double a heavy mass.", "Values are capped at 50 mₑ. A heavier mass is only rough, and the interpolation's noise can make it far too light.", "In reality an actinide's 5f bands are much changed by spin–orbit coupling and by correlation, which are left out, so the figures for any edge that is made of them are only a rough guide.", "Coordinates of k are in the reciprocal axes of the conventional cell.", "The remaining notes are on the crystal's structure and ground state.", "A partly filled 5f shell has several states in r²SCAN, and a calculation can end in one that is up to 0.1 eV per atom above the lowest, with another gap and another ranking of the magnetic orders.", "The ground state's moments on neptunium are the spins alone, without the orbital moments that spin–orbit coupling brings. The real moments on neptunium, and their order, may be quite different, or they may vanish.", "r²SCAN puts the filled 5f levels of neptunium too high and the empty ones too low, so the real gap may be much wider than r²SCAN's, as it was by 1.5 to 2 eV in our tests of three dioxides.", "r²SCAN can choose the wrong magnetic order, or give one to a crystal that really has none."], "caution": "Some of these results are doubtful; see the notes after them.", "structure": {"cell": {"a": 3.968, "b": 5.605, "c": 8.012}, "sites": [["Na", "2q", 0, 0, 0.2326], ["Pb", "1f", 0.5, 0.5, 0], ["Np", "1h", 0.5, 0.5, 0.5], ["F", "2m", 0, 0.2425, 0], ["F", "2n", 0, 0.2776, 0.5], ["F", "4v", 0.5, 0.2583, 0.2819]], "relaxed_in": "r²SCAN", "starting_structure": "a calculated one from the Alexandria database"}, "values": {"electron_mass_mₑ": 25, "electron_masses_by_direction_mₑ": {"along a": 17, "along b": 19, "along c": "over 50"}, "electron_density_of_states_mass_mₑ": 11, "effective_density_of_conduction_states_at_300_K_per_cm3": 8.7e+20, "conduction_bottom_at": "zone-boundary point k = (0.5, 0.5, 0)", "distance_to_the_next_conduction_band_of_its_spin_eV": 0.0, "distance_to_the_conduction_bottom_of_the_other_spin_eV": 0.86, "hole_mass_mₑ": 24, "hole_masses_by_direction_mₑ": {"along a": 10, "along c": "over 50", "along b": "over 50"}, "hole_density_of_states_mass_mₑ": 12, "effective_density_of_valence_states_at_300_K_per_cm3": 1e+21, "valence_top_at": "zone-boundary point k = (0.5, 0, 0)", "distance_to_the_next_valence_band_of_its_spin_eV": 0.01, "distance_to_the_valence_top_of_the_other_spin_eV": 0.29}, "ground_state": {"method": "r²SCAN", "program": "dft", "energy_above_hull_meV_per_atom": 26, "magnetic_order": "ferromagnetic", "kind_of_order_is_decided_in_this_method": false}, "notes_on_the_results": {"notes": ["Electrons, whose edge lies at the zone-boundary point k = (0.5, 0.5, 0): 17.4 mₑ along a, 19.1 along b and 99 along c, with a harmonic mean of 25.0. Their density-of-states mass, that of one band with both spins which would hold as many carriers as all their valleys do, is 10.6 mₑ. At the edge's own wavevector, the next band of its spin lies 0.09 eV higher. Among the states within 0.1 eV of the edge, that vertical distance falls to zero. The other spin's edge lies about 0.86 eV higher.", "Holes, whose edge lies at the zone-boundary point k = (0.5, 0, 0): 10.3 mₑ along a, 62 along c and 93 along b, with a harmonic mean of 24.1. Their density-of-states mass, that of one band with both spins which would hold as many carriers as all their valleys do, is 11.9 mₑ. At the edge's own wavevector, the next band of its spin lies 0.20 eV lower. Among the states within 0.1 eV of the edge, that vertical distance falls to about 0.01 eV. The other spin's edge lies about 0.29 eV lower.", "HSE06 puts the conduction bottom at zone-boundary point k = (0.5, 0.5, 0.5), so the electrons' masses may differ from these.", "HSE06 puts the valence top at zone-boundary point k = (0.5, 0.5, 0.5), so the holes' masses may differ from these.", "The gap of these bands, 1.57 eV, is well under HSE06's, 3.25, so their edges may be other states than the real ones, or have other shapes.", "The remaining notes are on the crystal's structure and ground state.", "The magnetic order is undecided, since the lowest states are too close to rank with confidence."], "on_the_method": {"known_error": "We have no test on magnets or on bands as narrow as its electrons' and holes', whose masses depend strongly on the functional, and whose real carriers often hop as small polarons."}}, "run_times": {"this_property": ["r²SCAN single point with band energies, 5 runs (12 atoms, 240 k-points, spin-polarised): from 22 s to 64 s (both of those: bands at 320 k-points) on 16 vCPUs, summing to 3.1 min.", "BoltzTraP2, band interpolation and Boltzmann transport (12 atoms, 8 bands, 252 irreducible k-points): 11 s on 4 vCPUs (AMD EPYC).", "Together these used 51 vCPU-minutes."]}}